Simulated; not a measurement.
{"formula": "ScZr2", "space_group": "C2/m", "property": "optical response and colour of a metal", "method": {"name": "r²SCAN", "program": "dft", "known_error": "In our tests on 21 metals, its reflectance near 633 nm missed the measured one by 4 percentage points in the median, but by 19 to 28 in copper, TiN and AuAl₂, and in an earlier test by 38 in VN."}, "notes": ["The spectrum is that of independent particles, without local fields or spin–orbit coupling. The free electrons' damping isn't calculated, but taken as 0.1 eV. The transitions between bands are smeared by 0.1 eV, and their lifetimes, which would smooth peaks and dips, are left out.", "A reflectance is a flat surface's at normal incidence, and the colour is that of its mirror reflection in daylight. They and ε are means over polarisations. The film is free-standing and has that mean ε, and the sunlight is AM1.5G. The sphere is far smaller than the wavelength, and a value for a range is a mean over photon energy.", "The lowest plasmon is taken as the first energy at which ε₁ rises through zero with an ε₂ under 2, or under 5 if that zero is sharp. The strongest peak of energy loss can lie far higher. Over 8 eV ε₁ often grazes zero, so the plasmon can be many eV wide, and another zero could have counted. Its energy hasn't been tested against measurement."], "caution": "The crystal's structure or ground state is in some doubt; see the notes after the results.", "values": {"unscreened_plasma_energy_of_free_electrons_eV": 2.75, "least_unscreened_plasma_energy_over_polarisations_eV": 2.31, "polarisation_of_plasmon_and_onset": "in the direction in which the crystal conducts best", "lowest_plasmon_eV": 8.93, "interband_onset_eV": null, "reflectance_percent": {"450 nm": 60, "550 nm": 60, "633 nm": 59, "650 nm": 58}, "permittivity_at_633_nm": {"ε1": 0.52, "ε2": 28}, "interband_ε2": {"0.5 eV": 71, "0.75 eV": 58, "1 eV": 39, "1.25 eV": 29, "1.5 eV": 27, "2 eV": 28, "3 eV": 14, "5 eV": 7.1}, "colour_CIELAB": {"L*": 82, "a*": 0, "b*": 0, "C*": 0}, "sunlight_absorbed_by_an_opaque_piece_percent": 40, "daylight_through_a_10_nm_film_percent": 18, "width_of_hyperbolic_range_eV": 0.0, "absorption_of_a_small_sphere_in_water_um2_per_um3": {"400 to 700 nm": 13, "700 to 1350 nm": 4.7}, "mean_interband_ε2_from_800_to_2500_nm": 42}, "structure": {"cell": {"a": 11.765, "b": 3.252, "c": 7.634, "beta": 103.11}, "sites": [["Sc", "4i", 0.0289, 0, 0.3077], ["Zr", "4i", 0.3014, 0, 0.358], ["Zr", "4i", 0.3607, 0, 0.9723]], "relaxed_in": "r²SCAN", "starting_structure": "a calculated one from the Alexandria database"}, "ground_state": {"method": "r²SCAN", "program": "dft", "energy_above_hull_meV_per_atom": 18, "magnetic_order": "none"}, "notes_on_the_results": {"notes": ["The free electrons' plasma energy is 2.75 eV (3.1 along b, 2.8 at 17° from c and 2.3 at 30° from a). The plasmon is given for light polarised in the direction in which the crystal conducts best. That polarisation's ε₁ first rises through zero at 1.13 eV, but with an ε₂ of 27 that is too damped to count as a plasmon. The lowest zero that is sharp, or has little loss, is the plasmon at 8.93 eV.", "Up to 8 eV, the mean ε₂ of the transitions between bands has a local peak of 4.8 at 7.7 eV. For light polarised in the direction in which the crystal conducts best, the ε₂ of the transitions between bands is already over 1 at 0.3 eV, the lowest energy that is looked at, so no onset is given. A clear window, in which it stays under 1 just above the plasmon, is looked for only where the plasmon lies under 5 eV.", "At 633 nm, by axis, ε is −8.1 + 31i at 30° from a, 3.6 + 28i at 43° from c and 6.0 + 26i along b. Depending on the polarisation, the reflectance runs from 55 to 65%, a contrast of 10 points.", "The absorption of a small sphere of it in water has no strong, clear peak between 0.5 and 5 eV, but rises to 75 μm² per μm³ by 5 eV. The sphere's plasmon needs ε₁ near −3.5 and a small ε₂.", "From 0.3 eV, the lowest energy that is looked at, to 1.38 eV, ε₁ is negative for one polarisation and positive for another, and that is the widest of several such stretches. But to count as hyperbolic it has to be larger in size than ε₂ in both, and no such range is 0.05 eV wide. Within that stretch it comes nearest at 0.40 eV, where ε is −22 + 99i along c and 16 + 94i perpendicular to the bc plane.", "The remaining notes are on the crystal's structure and ground state.", "Another structure of this formula, one from OQMD in space group Cmcm, lies 10 meV per atom below the crystal."]}, "run_times": {"this_property": ["r²SCAN single point with independent-particle optics (6 atoms, 480 k-points, 240-point k-mesh for the optics, 107 bands, k·p interpolation between the k-points): 2.4 min on 4 vCPUs (Intel Xeon)."]}}